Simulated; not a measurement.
{"formula": "LaBiF6", "space_group": "Amm2", "property": "band gap under pressure", "method": {"name": "r²SCAN, from cells of slightly less and more volume with the shape and atoms relaxed, at 0 K", "program": "dft", "known_error": "In our tests of r²SCAN on nine mostly stiff crystals without moments, the gap's dE/d ln V was on average 1.0 eV from the measured one and its dE/dP 7 meV per GPa, though a soft crystal's error per GPa can be many times that."}, "notes": ["The slopes leave out spin–orbit coupling, which can change them.", "The remaining notes are on the crystal's structure and ground state.", "Without spin–orbit coupling, the gap in r²SCAN of a compound of Pb, Bi or Po can be far wider than the real one, as it is in PbTe and Bi₂Te₃.", "With spin–orbit coupling a gap in r²SCAN is usually too narrow, so it needn't be nearer the real one than the gap without."], "caution": "Some of these results are doubtful; see the notes after them.", "structure": {"cell": {"a": 7.31, "b": 3.891, "c": 7.818}, "sites": [["La", "2a", 0, 0, 0], ["Bi", "2b", 0.5, 0, 0.4684], ["F", "2a", 0, 0, 0.6919], ["F", "2b", 0.5, 0, 0.752], ["F", "4c", 0.1796, 0, 0.3885], ["F", "4c", 0.3282, 0, 0.0594]], "relaxed_in": "r²SCAN", "starting_structure": "a calculated one, made by putting other elements into a structure from the Materials Project or the Crystallography Open Database and relaxing it with the learned potential PET-OMat"}, "values": {"gap_slope_with_pressure_meV_per_GPa": null, "gap_slope_with_log_volume_eV": null, "least_direct_gap_slope_with_log_volume_eV": null, "hydrostatic_bulk_modulus_GPa": 67.7}, "ground_state": {"method": "r²SCAN", "program": "dft", "energy_above_hull_meV_per_atom": 22, "band_gap_eV": 5.62, "band_gap_with_spin_orbit_eV": 4.63, "magnetic_order": "none"}, "notes_on_the_results": {"notes": ["With 2% less and more volume (steps of 0.02 in ln V), and the shape and atoms relaxed, the pressure changes by +1.40 and −1.30 GPa, which is a bulk modulus of 67.7 GPa. Each 1% of volume changes a by 0.25%, b by 0.00% and c by 0.74%.", "The r²SCAN gap changes by +12 meV when squeezed and by +7 meV when stretched. Those make no single slope. The squeezed side alone gives a dE/d ln V of −0.58 eV and the stretched side 0.35, and neither counts as a result.", "The least direct gap changes by +35 meV when squeezed and by −18 meV when stretched. Those make no single slope. The squeezed side alone gives a dE/d ln V of −1.77 eV and the stretched side −0.92, and neither counts as a result.", "Its elastic constants didn't settle whether the structure is mechanically stable, and these results are for it with its symmetry kept."]}, "run_times": {"this_property": ["r²SCAN relaxation in a fixed cell, 8 runs (8 atoms, 400 k-points): from 10 s (2 steps) to 17 s (4 steps) on 16 vCPUs (AMD EPYC), summing to 1.8 min.", "r²SCAN single point with band energies, 3 runs (8 atoms, 108 k-points, bands at 58 k-points): 13 to 15 s each on 4 vCPUs (AMD EPYC), summing to 42 s.", "Together these used 31 vCPU-minutes."]}}